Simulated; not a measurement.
{"formula": "Tl3NdEr2S6", "space_group": "C2/m", "property": "refractive index and optical absorption", "method": {"name": "r²SCAN+rVV10 by independent particles, moved to HSE06's gap, without excitons, local fields, phonons or spin–orbit coupling", "program": "our DFT code", "known_error": "We have no test with 4f electrons held in the core, and in our tests on 54 other crystals with direct gaps over 1.2 eV, it missed the refractive index measured below the gap by 3% on average."}, "notes": ["If p, d or f levels of Tl form a band edge, spin–orbit coupling mixes them, which can brighten a weak or forbidden transition, though not one that parity forbids, and can shrink the spread between polarisations. The 4f electrons of Nd and Er are held in the core, so every transition from or to them is missing, and the real crystal can absorb light below these onsets.", "The onsets share the error of HSE06's gap. In our tests on six semiconductors with 4f electrons in the core, HSE06's gap was narrower than the measured one, mostly an edge of absorption, by 0.35 eV on average and by up to 0.6.", "Coordinates of k are in the reciprocal axes of the conventional cell.", "The remaining notes are on the crystal's structure and ground state.", "Nd and Er are calculated as trivalent, with their 4f electrons held in the core, so those moments and levels are left out. Their PAW files are pslibrary's, regenerated with an added f projector that was set by agreement with VASP.", "The gap in r²SCAN+rVV10 is typically 20 to 30% too narrow, by our tests.", "With spin–orbit coupling a gap in r²SCAN+rVV10 is usually too narrow, so it needn't be nearer the real one than the gap without.", "The ground state's values with spin–orbit coupling are our DFT code's without it, plus the changes that VASP finds in r²SCAN, since our DFT code can't add it with our PAW files that hold 4f electrons in the core."], "caution": "Some of these results are doubtful; see the notes after them.", "structure": {"cell": {"a": 6.952, "b": 12.036, "c": 7.802, "beta": 107.26}, "sites": [["Tl", "2a", 0, 0, 0], ["Tl", "4g", 0, 0.3355, 0], ["Nd", "2d", 0, 0.5, 0.5], ["Er", "4h", 0, 0.1667, 0.5], ["S", "4i", 0.2211, 0, 0.6991], ["S", "8j", 0.24, 0.3272, 0.7019]], "relaxed_in": "r²SCAN+rVV10", "starting_structure": "a calculated one from the Alexandria database"}, "values": {"refractive_index_at_long_wavelengths": 2.59, "electronic_permittivity": 6.73, "refractive_index_at_589_nm": 2.78, "refractive_index_at_589_nm_by_polarisation": {"along a": 2.75, "along b": 2.75, "perpendicular to the ab plane": 2.84}, "birefringence_at_long_wavelengths": 0.069, "birefringence_at_589_nm": 0.087, "abbe_number": null, "onset_of_direct_absorption_at_1_per_μm_eV": 3.13, "onset_above_band_gap_eV": 1.02, "onset_of_direct_absorption_at_10_per_μm_eV": 3.64, "direct_absorption_at_589_nm_per_μm": 0, "efficiency_of_an_ideal_solar_cell_0.5_μm_thick_by_direct_absorption_percent": 2.3}, "ground_state": {"method": "r²SCAN+rVV10", "program": "our DFT code", "energy_above_hull_meV_per_atom": 5, "magnetic_order_without_4f_moments": "none"}, "notes_on_the_results": {"notes": ["Every transition is moved up by 0.38 eV, which makes the least direct gap 2.46 eV, as in HSE06. The band gap in HSE06 is 2.11 eV, and without phonons nothing is absorbed between the two.", "The transition across r²SCAN+rVV10's least direct gap, at the zone-boundary point k = (0, 0, 0.5), is weak: its Kane energy 2|p|²/m is 0.07 eV, as a mean over polarisations. The first transition at that point whose mean Kane energy is 1 eV or more lies 1.84 eV higher.", "Direct absorption that is under 1 per μm, but can still matter in a thick piece, begins at the least direct gap of 2.46 eV.", "Some polarisation reaches 1 per μm at 3.10 eV, and at 3.19 eV all of them do, a spread of 0.09 eV. The first polarisation lies at 30° from c and the last along b, 90° apart.", "Up to 9 eV, the mean ε₂, smoothed by 0.1 eV, has peaks of 14 at 4.5 eV and 14 at 5.1 eV.", "The mean index rises by 0.1611 from 656 to 486 nm, for an Abbe number of 11.1, which doesn't count, since the crystal absorbs at or near those wavelengths.", "Sunlight (AM1.5G) offers 12.4 mA/cm² above the band gap of 2.11 eV, of which a film 500 nm thick on a mirror, with no reflection at its front, absorbs 1.5 by direct transitions. With only the radiative loss of a perfect absorber with that gap, a film's efficiency would be 2.3%. With so indirect a gap a real film also absorbs with a phonon's help, as silicon does, and could be far more efficient.", "Spin–orbit coupling, which is left out, narrows the least direct gap by an estimated 0.16 eV, and may move the onsets by as much.", "The remaining notes are on the crystal's structure and ground state.", "The ground state's band edges weren't searched for again with spin–orbit coupling, so its gap with that may be too wide."]}, "run_times": {"this_property": ["Our DFT code, HSE06 single point with band energies (12 atoms, 30 k-points, bands at 6 k-points): 4.0 min on 16 vCPUs (Intel Xeon).", "Our DFT code, r²SCAN+rVV10 single point with independent-particle optics (12 atoms, 63 k-points, 126 bands, k·p interpolation between the k-points): 3.0 min on 4 vCPUs (Intel Xeon).", "Our DFT code, r²SCAN+rVV10 single point with independent-particle optics (12 atoms, 63 k-points, 1 k-point for the optics, 37 empty bands): 49 s on 4 vCPUs (Intel Xeon).", "Together these used 79 vCPU-minutes."]}}